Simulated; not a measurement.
{"property": "binding of a point defect to a dislocation", "host": "CdTe", "host_structure": "zinc-blende", "dislocation": "30° Shockley partial", "burgers_vector": "1/6⟨112⟩, 2.68 Å long", "line": "⟨110⟩", "glide_plane": "{111}", "core": "Te core", "form": "another bonding, which relaxed from the start 'glide set, with its core atoms paired along the line'", "defect": "Hg in place of Cd", "series": ["Substitutes for Cd, and its vacancy, at the 30° Shockley partial (Te core) in CdTe, by defect", "Hg in place of Cd at the dislocations of CdTe, by dislocation"], "definition": "The defect's energy in the perfect crystal less that at its best place found at the core, each over the same cell without it, so that a positive value means attraction. The defect is defined by the atoms added and removed, and may take any shape. The main value has the Fermi level 57% of the way up each method's own gap, which is about as near to the middle as the clean cores stay neutral in HSE06, and on each side the charge that HSE06 makes stable there, among those found. The cores' own bands keep their filling.", "cell": "A periodic cell of 576 atoms, 18.5 Å long along the line, has two straight dislocations of opposite sign, joined by a ribbon of intrinsic stacking fault. Each lies 22 Å from the nearest other, and the cell was strained to cancel its mean stress, except along the line. The two cores are chemically unlike, and can carry opposite charges, which shifts each one's electrostatic potential. One dislocation takes the defect.", "method": "Plane-wave PAW DFT in our DFT code, at 0 K, with no vibrations or spin–orbit coupling. Every run has a cutoff of 330 eV (the middle of its fade, and below the program's default for many elements), with our DFT code's larger frozen core for Cd and Te, and Gaussian smearing of 0.01 eV. r²SCAN relaxed the structures, at its own lattice. The values in HSE06 and a dielectric-dependent r²SCAN hybrid (13.3% exact exchange, which is 1/ε∞ in r²SCAN) are single points on those. Each supercell's energy follows our DFT code's search for lower electronic states, magnetic ones included. The reference is a perfect supercell of 576 atoms with the same length along the line. Forces are under 0.02 eV/Å, at the k-point (¼, ¼, ¼). Charged cells have Kumagai and Oba's correction, with r²SCAN's static permittivity (a mean of 10.7), and the two cells are aligned by the potential at the atoms farthest from the cores. A charge counts only where our own test finds its carriers bound to the defect, and not spread through the cell or along a core. A carrier that only a hybrid's own relaxation would trap is missed.", "search": "At the core the learned potential PET-MAD made 62 relaxations, from unlike sites and from random leaps. At each charge of the main search another learned potential relaxed 42 starts. DFT relaxed 28 structures: the lowest of those and some sites picked for their strain or bonding, and at other charges its own lowest and some with a bond opened. The perfect crystal was searched likewise, with 4 in DFT. At the charge 0 HSE06 prefers a state at the core whose place or spin is like the crystal's, and which lies 0.01 eV above r²SCAN's best in r²SCAN, so every method takes that one.", "known_errors": "This kind of calculation missed its small check against measurements. In Si, r²SCAN binds neutral O 44% and neutral B 90% more strongly than measured, and neutral Au 53% more weakly, though measurements average over sites. A weaker check of sites, mostly against images of nitride alloys, passed with 9 of 10: in eight cases in GaN, AlN and diamond (four from one experiment) r²SCAN puts the solute on the observed side of the core, as its size alone would, and in GaN it picks the dislocation that gathers more Al, but not the one that gathers more Mg. Binding energies in other hosts, and the charge levels, are unchecked. In 15 repeats, a cell with 1.8 times the atoms changed r²SCAN's binding by 0.025 eV (3%) on average, and by up to 0.08 eV (20%) for a charged dopant in GaAs. In 5, a longer line changed it by 0.016 eV (1%) on average. In 29 random cases, two searches from different seeds, one twice as wide and neither with exchanges of atoms, gave main values within 0.05 eV in 25. For a vacancy and an interstitial in SiC they differed by 0.6 and 0.7 eV (19 and 66%). In 6 cases the energy at some charge differed by over 0.1 eV, so the other charges and the levels are less sure. On 67 bindings in 14 semiconductors, r²SCAN in VASP differed by 0.024 eV (2%) on average, and at most by 0.18 eV (43%), for Cu in InP. That leaves out five in which VASP ended in another spin state, and those in which it gave no value. In 58 tests of r²SCAN, PBEsol and RPBE on small cells, these settings gave forces within 0.5% of those at 600 eV with the default cores.", "charge": {"at_the_core": 0, "in_the_perfect_crystal": 0}, "binding_energy_eV": {"r²SCAN": 0.05, "HSE06": 0.04, "dielectric-dependent r²SCAN hybrid": 0.05}, "by_charge": {"+3": {"r²SCAN at the core": "4 Te at 2.80–2.98 Å, 1.0 μB, but not stable while the clean core is neutral, so the core itself may hold these carriers", "r²SCAN in the perfect crystal": "not calculated"}, "+2": {"r²SCAN at the core": "4 Te at 2.81–2.97 Å, 0.0 μB, but not stable while the clean core is neutral, so the core itself may hold these carriers", "r²SCAN in the perfect crystal": "leaves holes in a band"}, "+1": {"r²SCAN at the core": "4 Te at 2.82–2.86 Å, 1.0 μB, but not stable while the clean core is neutral, so the core itself may hold these carriers", "r²SCAN in the perfect crystal": "not calculated"}, "0": {"r²SCAN at the core": "4 Te at 2.74–2.98 Å, 0.0 μB", "r²SCAN in the perfect crystal": "4 Te at 2.85 Å, 0.0 μB", "binding_eV": {"r²SCAN": 0.05, "HSE06": 0.04}}, "−2": {"r²SCAN at the core": "leaves electrons in a band", "r²SCAN in the perfect crystal": "leaves electrons in a band"}}, "charge_levels": {"about": "Transitions between the charges that count, in eV above the perfect crystal's valence edge, so with no shallow, hydrogen-like ones. HSE06 has only the charges that r²SCAN makes stable, or nearly so, in or near its gap, at the core or in the crystal. The core's are given only within the window in which the clean core stays neutral, as judged by the clean array's bands and by opening or forming a bond to trap two carriers, with like trials of one. Here it's narrowed by a deeper trap, which separate runs found by relaxing a guest's charged form without the guest.", "r²SCAN": {"crystal's_gap": 1.17, "in_the_perfect_crystal": "none found", "window": [0.55, 1.12], "at_the_core": "none found", "binding_eV_with_the_Fermi_level_at_the_window's_ends": [0.05, 0.05]}, "HSE06": {"crystal's_gap": 1.52, "in_the_perfect_crystal": "none found", "window": [0.86, 1.46], "at_the_core": "none found", "binding_eV_with_the_Fermi_level_at_the_window's_ends": [0.04, 0.04]}}, "by_place": {"about": "r²SCAN's binding at each unlike place that it relaxed, with the charge 0 there and in the perfect crystal.", "columns": ["x from the core's middle (Å)", "y", "the clean site's volume (% over the crystal's)", "nearest atoms", "binding (eV)"], "rows": [[4.1, 0.4, -0.8, "4 Te at 2.74–2.98 Å", 0.05], [-1.4, 0.0, -3.2, "3 Te at 2.69–3.12 Å", 0.06], [0.6, 0.2, -3.4, "4 Te at 2.72–3.13 Å", 0.05], [0.5, 0.3, -3.4, "4 Te at 2.73–3.08 Å", 0.05], [2.4, 4.1, 3.2, "4 Te at 2.84–2.94 Å", 0.0], [12.6, -10.8, 0.0, "4 Te at 2.85 Å", 0.0, "between the dislocations"]]}, "structures_in_r²SCAN": {"about": "Of the main states. Atoms are given in Å from the guest, with z along the line, and at the core y normal to {111}. The crystal's nearest neighbours are 2.84 Å apart. A Löwdin charge depends on its basis, and suits only a comparison of the two places.", "clean_core": {"period_ang": 9.27, "in_9.27_ang_of_line": {"rings_of_3_4_5_or_7_atoms": {"4": 1}, "atoms_without_their_four_usual_neighbours": {"Te bonded to 3 Cd": 2}}, "shortest_and_longest_bonds_ang": {"Cd–Te": [2.76, 2.94]}, "least_and_greatest_bond_angle_deg": [84, 134]}, "at_the_core": {"ang_from_the_core's_middle": 4.1, "side": "level with its middle", "clean_site's_Voronoi_volume_percent_over_the_crystal's": -0.8, "clean_site's_neighbours": {"Te": 4}, "nearest_atoms": "4 Te at 2.74–2.98 Å", "ang_off_its_site": 0.15, "host_atoms_that_moved_over_0.3_bonds": 0, "Lowdin_charge_e": 0.97, "moment_added_to_the_cell_muB": 0.0, "atoms": ["Hg 0.00 0.00 0.00", "Te -2.59 -0.81 -0.35", "Te 1.50 -0.75 2.28", "Te 1.49 -0.73 -2.38", "Te -0.20 2.93 -0.50", "Cd -2.37 -3.51 0.31", "Cd -3.82 0.07 1.98", "Cd 1.60 -3.55 -2.23", "Cd -1.61 3.91 1.74", "Cd 0.13 0.23 4.58", "Cd 1.62 -3.57 2.44", "Cd 2.43 3.94 -0.43", "Cd 4.13 0.23 2.15", "Cd 0.13 0.22 -4.69", "Cd 4.12 0.22 -2.49", "Cd -1.64 3.81 -2.83", "Te -1.04 -4.52 -2.04"]}, "in_the_perfect_crystal": {"nearest_atoms": "4 Te at 2.85 Å", "ang_off_its_site": 0.0, "host_atoms_that_moved_over_0.3_bonds": 0, "Lowdin_charge_e": 1.0, "moment_added_to_the_cell_muB": 0.0, "relaxation_volume_from_the_cell's_pressure_ang3": 0.5, "atoms": ["Hg 0.00 0.00 0.00", "Te 1.34 -0.95 2.33", "Te 1.34 -0.95 -2.33", "Te 0.00 2.85 0.00", "Te -2.69 -0.95 0.00", "Cd 1.33 -3.79 -2.32", "Cd 4.01 0.00 -2.32", "Cd 1.34 -3.79 2.32", "Cd 4.02 0.00 2.32", "Cd -2.68 -3.78 0.00", "Cd 2.67 3.79 0.00", "Cd -0.01 0.00 4.64", "Cd -0.01 0.00 -4.64", "Cd -1.34 3.79 2.32", "Cd -4.02 0.00 2.32", "Cd -1.34 3.79 -2.32", "Cd -4.02 0.00 -2.32"]}}, "run_times": ["r²SCAN relaxation of the host alone in the dipole's cell, with a search for lower electronic states, in our DFT code (576 atoms): 81 s on one H200.", "a search of a defect's sites and shapes, with the learned potential PET-MAD, 2 runs (576 atoms): 201 to 262 s each on 16 vCPUs (AMD EPYC).", "r²SCAN relaxation of the defect in the dipole's cell, with a search for lower electronic states, in our DFT code, 28 runs (576 atoms): 69 to 544 s each on one H100.", "relaxations with a learned potential, and not DFT, 8 runs (576 atoms): 4 to 12 s each on one shared H100.", "r²SCAN relaxation of the host after the guest has left, in the dipole's cell, with a search for lower electronic states, in our DFT code, 8 runs (576 atoms): 88 to 148 s each on one H100.", "HSE06 single point of the defect in the dipole's cell, with a search for lower electronic states, in our DFT code, 4 runs (576 atoms): 172 to 181 s each on one H100.", "HSE06 single point of the host alone in the dipole's cell, with a search for lower electronic states, in our DFT code (576 atoms): 143 s on one H200.", "r²SCAN relaxation of carriers that the clean core traps, in the dipole's cell, with a search for lower electronic states, in our DFT code, 7 runs (576 atoms): 87 to 180 s each on one H100.", "HSE06 single point of carriers that the clean core traps, in the dipole's cell, with a search for lower electronic states, in our DFT code, 3 runs (576 atoms): 159 to 165 s each on one H100.", "dielectric-dependent r²SCAN hybrid single point of the defect in the dipole's cell, with a search for lower electronic states, in our DFT code, 2 runs (576 atoms): 240 to 252 s each on one H100.", "dielectric-dependent r²SCAN hybrid single point of the host alone in the dipole's cell, with a search for lower electronic states, in our DFT code (576 atoms): 204 s on one H200.", "r²SCAN relaxation of the host alone in the perfect supercell, with a search for lower electronic states, in our DFT code (576 atoms): 61 s on one H100.", "r²SCAN relaxation of the defect in the perfect supercell, with a search for lower electronic states, in our DFT code, 4 runs (576 atoms): 65 to 92 s each on one H100.", "HSE06 single point of the defect in the perfect supercell, with a search for lower electronic states, in our DFT code (576 atoms): 183 s on one H100.", "HSE06 single point of the host alone in the perfect supercell, with a search for lower electronic states, in our DFT code (576 atoms): 135 s on one H200.", "dielectric-dependent r²SCAN hybrid single point of the defect in the perfect supercell, with a search for lower electronic states, in our DFT code (576 atoms): 255 s on one H100.", "dielectric-dependent r²SCAN hybrid single point of the host alone in the perfect supercell, with a search for lower electronic states, in our DFT code (576 atoms): 201 s on one H200."]}